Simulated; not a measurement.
{"film": "borophosphosilicate glass with three B and two P to 14 Si", "gas": "CO₂", "method": "Plane-wave PAW DFT in VASP 6.6.1, at Γ, in fixed periodic cells with one neutral molecule or atom of the gas. The learned potential PET-MAD-S 1.6, with D3, proposed the sites and paths, and chose the optimiser's steps. Any structure here was then relaxed on r²SCAN+rVV10's own forces, with a cutoff of 400 eV and VASP's standard PAW datasets for most non-metals. Those settings also gave the vibrations, and leave multiple bonds such as N₂'s about 1% too long. Energies are single points at those structures, with more accurate datasets and a cutoff of 600 eV, in r²SCAN+rVV10, rev-vdW-DF2, PBE0-D3(BJ) and r²SCAN. The last lacks long-range dispersion, and any of them may prefer another site or path than the first's. Spin is assumed to be absent. Energies have no zero-point or thermal term, unless they say so.", "cells": "The film is modelled by 5 periodic cells, with no surface, which were chosen from 12 for a low energy and a wide gap. Each was built from chosen groups, with no dangling bond, by Wooten, Winer and Weaire's bond switching on our own rough springs, at a chosen 2.18 g/cm³, so its chemistry is assumed, and a deposited film has more defects. The learned potential PET-MAD-S 1.6 then relaxed each, with or without a brief anneal, and kept whichever of 40 or more local disturbances lowered it, and r²SCAN+rVV10 relaxed it to zero stress. This case tried 5 of them, with their atoms relaxed again in VASP.", "check_against_measurements": "This case has no verdict of its own. r²SCAN+rVV10's medians, with zero-point energy, were compared with measurements by marks that were set beforehand. For He, Ne, H₂, O₂, Ar and N₂ in plain, melt-quenched amorphous SiO₂ they're 0.07 eV from silica glass's heats of solution on average, and five bind too strongly. That passes the mark of 0.1 eV, but is 64% of their mean size, so it shows little more than that they're small. SiO₂ of ordinary density that was built by bond switching does the same.", "known_errors": "These are in r²SCAN+rVV10, with percentages of the values' mean size. A case's cells scatter by 0.12 eV (33%) on average, as a standard deviation, so a median of five is itself rough. In cells of 22 films, nearly all of light elements, eight k-points, relaxing at the final settings, or single points in a second code (our DFT code) each moved the value by at most 0.006 eV (under 2%) on average, as did eight copies of the cell with one molecule, in the learned potential. A harder search from another seed found a site more than 0.05 eV lower in 1 of 30 cells, by 0.38 eV (57% of that one).", "film_alone": {"atoms_in_a_cell": {"Si": 28, "B": 6, "P": 4, "O": 75}, "density_g_per_cm3": 2.26, "median_gap_at_Γ_eV": {"r²SCAN+rVV10": 5.76, "rev-vdW-DF2": 5.02, "PBE0-D3(BJ)": 7.77, "r²SCAN": 5.89}}, "definitions": "A cell's energy of solution is that of moving one molecule or atom from the vacuum to the lowest site found in that cell, and is negative where it binds. The gas has to stay whole, with no new covalent bond, though it may bind to a metal's ion, and H₂O, NH₃, HF and H₂ to any cation. The potential relaxed it from dozens of starts in each cell, and r²SCAN+rVV10 from the lowest few of those. A real film also has rare sites that cells so small lack, which could hold the first of a gas more tightly. The gas's vibrations are harmonic, with the film held. One whose force constant is negative or under 0.05 eV/Å² is listed as soft, and is raised to that wherever it's used. The film's strain energy is that of its atoms as they stand, with the gas taken away, minus the relaxed film's. Two of the film's atoms count as bonded up to 0.33 Å beyond their covalent radii's sum, but not a metal to a metal, Si or Ge, nor two cations that only share an edge. A bond is listed as broken or made only if their distance also changes by more than 0.5 Å.", "cells_with_a_value": 5, "free_gas_in_r²SCAN+rVV10": {"bonds_Å": [1.168, 1.168], "wavenumbers_per_cm": [650, 650, 1350, 2420]}, "median_energy_of_solution_eV": {"r²SCAN+rVV10": -0.48, "rev-vdW-DF2": -0.38, "PBE0-D3(BJ)": -0.38, "r²SCAN": -0.15}, "methods_with_dispersion_agree": {"on_the_sign": true, "spread_eV": 0.1, "as_a_percent_of_r²SCAN+rVV10's": 21}, "r²SCAN+rVV10's_median_with_the_gas's_zero-point_energy_eV": -0.46, "by_cell": {"cell 1": {"energy_above_the_free_gas_eV": {"r²SCAN+rVV10": -0.52, "rev-vdW-DF2": -0.39, "PBE0-D3(BJ)": -0.38, "r²SCAN": -0.18}, "r²SCAN+rVV10": {"zero-point_energy_above_the_free_gas's_eV": 0.03, "gas's_wavenumbers_per_cm": [80, 90, 100, 120, 170, 620, 640, 1360, 2410], "gas's_bonds_Å": [1.166, 1.17], "nearest_contacts_Å": "C···O 2.77, C···O 2.85, O···O 2.91, O···O 2.91, C···O 2.95, O···B 2.99", "gas's_Bader_charge": -0.02, "from_its_centre_to_the_untouched_film's_nearest_atom_Å": 2.71, "film's_largest_move_Å": "O 0.11", "film's_strain_energy_eV": 0.03, "film's_bonds_changed": "none", "gas's_atoms_from_its_centre_Å": "C 0.01 0.00 -0.01; O -0.52 1.05 0.08; O 0.51 -1.05 -0.07", "film's_atoms_within_4_Å_of_that_centre": "O -0.39 -0.11 2.73; O 1.94 1.32 -1.64; O -2.79 -0.92 -0.10; O 2.65 1.30 0.78; O -1.56 -1.29 -2.40; P 2.42 2.13 -0.54; O -2.84 0.42 1.99; O 2.19 -0.39 2.79; O 1.51 3.30 -0.02; Si -1.73 0.66 3.17; Si -3.01 -1.29 -1.68; P -3.26 -0.98 1.40; Si 0.82 -0.82 3.54; O -2.41 1.90 -2.14; O -0.45 3.57 -1.37; B 0.29 3.91 -0.27; Si 3.11 0.81 2.26"}}, "cell 2": {"energy_above_the_free_gas_eV": {"r²SCAN+rVV10": -0.46, "rev-vdW-DF2": -0.3, "PBE0-D3(BJ)": -0.27, "r²SCAN": -0.1}, "r²SCAN+rVV10": {"zero-point_energy_above_the_free_gas's_eV": 0.04, "gas's_wavenumbers_per_cm": [70, 110, 130, 140, 180, 620, 630, 1360, 2420], "gas's_bonds_Å": [1.166, 1.168], "nearest_contacts_Å": "O···O 2.78, C···O 2.80, O···O 2.84, C···O 2.86, C···O 2.87, O···B 2.88", "gas's_Bader_charge": -0.03, "from_its_centre_to_the_untouched_film's_nearest_atom_Å": 2.8, "film's_largest_move_Å": "O 0.29", "film's_strain_energy_eV": 0.08, "film's_bonds_changed": "none", "gas's_atoms_from_its_centre_Å": "C 0.01 0.00 0.00; O 0.02 0.16 -1.16; O -0.02 -0.16 1.16", "film's_atoms_within_4_Å_of_that_centre": "O 1.28 2.35 0.83; O -2.18 1.82 0.37; O 0.96 -2.67 -0.42; O 2.85 -0.85 -0.18; Si 2.36 -2.10 -1.07; B 1.04 3.19 -0.23; O -0.32 -2.80 1.97; Si -2.17 1.87 2.00; Si 0.82 2.64 2.38; O -2.38 0.47 2.73; O 1.56 2.96 -1.46; O -0.80 2.54 2.52; B -1.67 -2.73 1.86; O 2.08 -1.66 -2.58; Si 0.65 -3.55 0.91; O 0.16 1.87 -3.42; O -2.55 1.97 -2.21; O 2.53 0.93 -2.92"}}, "cell 3": {"energy_above_the_free_gas_eV": {"r²SCAN+rVV10": -0.48, "rev-vdW-DF2": -0.38, "PBE0-D3(BJ)": -0.38, "r²SCAN": -0.15}, "r²SCAN+rVV10": {"zero-point_energy_above_the_free_gas's_eV": 0.02, "gas's_wavenumbers_per_cm": [60, 70, 90, 90, 120, 640, 640, 1350, 2410], "gas's_bonds_Å": [1.167, 1.171], "nearest_contacts_Å": "C···O 2.94, O···O 2.97, C···O 3.00, O···O 3.00, O···O 3.04, O···O 3.06", "gas's_Bader_charge": -0.02, "from_its_centre_to_the_untouched_film's_nearest_atom_Å": 2.95, "film's_largest_move_Å": "O 0.08", "film's_strain_energy_eV": 0.02, "film's_bonds_changed": "none", "gas's_atoms_from_its_centre_Å": "C 0.00 0.00 0.00; O 0.92 0.64 0.32; O -0.92 -0.64 -0.33", "film's_atoms_within_4_Å_of_that_centre": "O -1.32 2.24 -1.36; O -1.49 0.66 2.52; O 0.93 -2.34 -1.91; O 2.18 -2.29 0.17; O -3.01 1.70 0.59; Si -2.19 2.01 1.95; Si -2.87 1.88 -1.01; P 2.41 -2.33 -1.39; O -1.04 3.09 1.58; O 0.98 0.53 -3.52; O 2.86 1.45 -1.95; O -3.35 0.55 -1.77; B -0.23 0.01 -3.86; O -2.48 -2.79 1.14"}}, "cell 4": {"energy_above_the_free_gas_eV": {"r²SCAN+rVV10": -0.51, "rev-vdW-DF2": -0.38, "PBE0-D3(BJ)": -0.39, "r²SCAN": -0.17}, "r²SCAN+rVV10": {"zero-point_energy_above_the_free_gas's_eV": 0.03, "gas's_wavenumbers_per_cm": [60, 80, 100, 120, 130, 630, 640, 1350, 2410], "gas's_bonds_Å": [1.168, 1.17], "nearest_contacts_Å": "C···O 2.82, O···O 2.97, O···O 3.01, O···O 3.01, C···O 3.01, C···O 3.02", "gas's_Bader_charge": -0.02, "from_its_centre_to_the_untouched_film's_nearest_atom_Å": 2.8, "film's_largest_move_Å": "O 0.10", "film's_strain_energy_eV": 0.02, "film's_bonds_changed": "none", "gas's_atoms_from_its_centre_Å": "C -0.01 0.00 -0.01; O -0.93 0.55 0.46; O 0.93 -0.55 -0.45", "film's_atoms_within_4_Å_of_that_centre": "O 1.05 2.58 -0.40; O -0.33 -2.70 1.28; O -2.20 -2.02 -0.45; O -1.75 -0.35 -2.45; O 1.58 -1.65 2.66; O -0.99 0.22 3.45; O 3.30 1.22 -0.75; Si -1.71 -3.15 0.58; Si -2.76 -1.48 -1.87; O 3.37 -0.04 1.50; O 1.60 0.85 3.29; O -1.54 3.36 -0.68; O -0.06 -2.54 -2.81; Si 2.53 -0.37 2.81; Si -0.04 3.80 -0.36; Si 2.63 2.68 -0.81; Si 0.59 -2.90 2.58"}}, "cell 5": {"energy_above_the_free_gas_eV": {"r²SCAN+rVV10": -0.4, "rev-vdW-DF2": -0.25, "PBE0-D3(BJ)": -0.27, "r²SCAN": -0.07}, "r²SCAN+rVV10": {"zero-point_energy_above_the_free_gas's_eV": 0.03, "gas's_wavenumbers_per_cm": [60, 70, 100, 120, 190, 620, 640, 1350, 2410], "gas's_bonds_Å": [1.167, 1.17], "nearest_contacts_Å": "O···B 2.71, C···O 2.82, O···O 2.83, O···O 2.86, O···O 2.90, O···Si 2.92", "gas's_Bader_charge": -0.01, "from_its_centre_to_the_untouched_film's_nearest_atom_Å": 2.88, "film's_largest_move_Å": "O 0.18", "film's_strain_energy_eV": 0.06, "film's_bonds_changed": "none", "gas's_atoms_from_its_centre_Å": "C -0.01 -0.01 0.00; O 0.63 -0.75 -0.64; O -0.62 0.76 0.64", "film's_atoms_within_4_Å_of_that_centre": "O -2.10 -1.50 -1.18; O 1.79 2.07 -1.25; B 2.55 0.97 -1.46; O -0.46 1.79 -2.62; O -2.37 -1.73 1.37; P -2.98 -1.34 -0.04; O 2.61 -1.57 1.21; O 3.27 0.43 -0.40; O -3.46 0.13 0.21; Si 0.52 2.86 -1.91; Si 3.47 -1.17 -0.14; O -0.30 3.60 -0.75; O 2.61 0.37 -2.69; O -0.34 -0.59 3.78; O -2.97 1.82 -1.82; O 3.08 -1.92 -1.52"}}}, "run_times": ["r²SCAN+rVV10 relaxation and vibrations of the free gas, in VASP (3 atoms): 608 s on 16 vCPUs (Intel Xeon).", "single points in r²SCAN+rVV10, then rev-vdW-DF2, then r²SCAN, then PBE0-D3(BJ), in VASP, 16 runs (3 to 116 atoms): 222 to 1,967 s each on 16 vCPUs (AMD EPYC, Intel Xeon).", "r²SCAN+rVV10 relaxation of the film alone, in VASP, 10 runs (113 atoms): 315 to 4,849 s each on 16 vCPUs (AMD EPYC, Intel Xeon).", "the search for sites and paths with the learned potential PET-MAD-S 1.6, 5 runs (116 atoms): 3,547 to 9,862 s each on 16 vCPUs (AMD EPYC).", "r²SCAN+rVV10 relaxation of the gas at a site, in VASP, 19 runs (116 atoms): 192 to 2,409 s each on 16 vCPUs (AMD EPYC, Intel Xeon).", "r²SCAN+rVV10 search for the saddle at a top, in VASP, 12 runs (116 atoms): 456 to 1,095 s each on 16 vCPUs (AMD EPYC, Intel Xeon).", "r²SCAN+rVV10 relaxations from both sides of the highest top, in VASP, 5 runs (116 atoms): 1,266 to 2,439 s each on 16 vCPUs (AMD EPYC, Intel Xeon).", "single points in r²SCAN+rVV10, in VASP, 10 runs (113 atoms): 241 to 565 s each on 16 vCPUs (AMD EPYC, Intel Xeon).", "r²SCAN+rVV10 vibrations of the gas in the held film, in VASP, 10 runs (116 atoms): 926 to 1,928 s each on 16 vCPUs (AMD EPYC)."]}